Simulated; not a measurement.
{"formula": "As2O3", "space_group": "P2_1/c", "property": "Seebeck coefficient against doping and temperature", "of": {"carriers": "electrons"}, "method": {"name": "Boltzmann equation at a constant relaxation time, on HSE06's bands with spin–orbit coupling, as our own script fitted them to its levels and r²SCAN's", "program": "The DFT code and BoltzTraP2 26.3.1", "known_error": "In our only tests with gaps over 1 eV in r²SCAN, on three oxides and TiCoSb, whose gaps reach 2.2 eV, it fell short of all 14 measured coefficients, typically by a third. Our checks add no k-points between the lines that a note describes, so a value can occasionally be off by several times what they show, above all where many bands cross near an edge, as in a supercell."}, "notes": ["Each mass is that of one parabolic band with as many electrons and the same conductivity or Seebeck coefficient.", "The values without an axis are for grains of all orientations side by side. In so low a symmetry the axes are the conductivity's principal ones, which are found anew at each doping and temperature.", "While one sign of carrier conducts, the coefficient depends on how the relaxation time changes with energy, and not on its length. The second set of values has scattering in proportion to the density of states, which in doped crystals missed measurements by more, nearly always falling short, and sometimes had the wrong sign.", "The highest power factor is sought among the dopings of 10¹⁷ to 10²¹ per cm³ that give the coefficient the carriers' own sign, and leave the Fermi level within 0.5 eV of the gap.", "Doping only moves the Fermi level in the static crystal's bands, which is crude at 10²¹ per cm³. Phonon drag and polarons are left out, and whether the crystal can be so doped or so heated isn't calculated.", "The remaining notes are on the crystal's structure and ground state.", "The gap in r²SCAN+rVV10 is typically 20 to 30% too narrow, by our tests."], "structure": {"cell": {"a": 4.525, "b": 12.844, "c": 6.68, "beta": 127.92}, "sites": [["As", "4e", 0.1551, 0.1481, 0.1493], ["As", "4e", 0.2852, 0.099, 0.7413], ["O", "4e", -0.0006, 0.5997, 0.6564], ["O", "4e", 0.1408, 0.2176, 0.5678], ["O", "4e", 0.3129, 0.6399, 0.4491]], "relaxed_in": "r²SCAN+rVV10", "starting_structure": "a measured one from the Crystallography Open Database"}, "values": {"net_doping_per_cm3": [1e+18, 1e+19, 1e+20, 1e+21], "seebeck_coefficient_microvolt_per_K": {"300 K": [-542, -345, -162, -52], "600 K": [-641, -443, -251, -100], "900 K": [-704, -506, -311, -140]}, "seebeck_coefficient_with_scattering_by_density_of_states_microvolt_per_K": {"300 K": [-490, -294, -113, 4], "600 K": [-573, -376, -182, -24], "900 K": [-629, -431, -235, -60]}, "seebeck_coefficient_by_axis_microvolt_per_K": {"best conducting": {"300 K": [-540, -343, -159, -42], "600 K": [-632, -435, -242, -88], "900 K": [-693, -495, -300, -127]}, "second": {"300 K": [-542, -345, -161, -49], "600 K": [-638, -440, -248, -100], "900 K": [-704, -506, -311, -143]}, "third": {"300 K": [-549, -352, -172, -75], "600 K": [-667, -470, -279, -120], "900 K": [-730, -532, -337, -156]}}, "conductivity_over_relaxation_time_1e18_per_ohm_m_s": {"300 K": [0.032, 0.31, 3.0, 20], "600 K": [0.026, 0.26, 2.5, 18], "900 K": [0.02, 0.2, 1.9, 15]}, "conductivity_over_relaxation_time_by_axis_1e18_per_ohm_m_s": {"best conducting": {"300 K": [0.045, 0.44, 4.2, 26], "600 K": [0.035, 0.35, 3.3, 22], "900 K": [0.026, 0.26, 2.5, 18]}, "second": {"300 K": [0.035, 0.35, 3.4, 21], "600 K": [0.028, 0.28, 2.7, 19], "900 K": [0.022, 0.22, 2.1, 16]}, "third": {"300 K": [0.015, 0.15, 1.4, 14], "600 K": [0.014, 0.14, 1.4, 13], "900 K": [0.012, 0.12, 1.2, 11]}}, "fermi_level_above_the_conduction_band_bottom_eV": {"300 K": [-0.1, -0.04, 0.04, 0.19], "600 K": [-0.26, -0.14, -0.01, 0.17], "900 K": [-0.45, -0.27, -0.09, 0.13]}, "conductivity_mass_in_electron_masses": {"300 K": [0.89, 0.9, 0.94, 1.4], "600 K": [1.1, 1.1, 1.1, 1.6], "900 K": [1.4, 1.4, 1.5, 1.9]}, "seebeck_mass_in_electron_masses": {"300 K": [1.5, 1.5, 1.5, 1.8], "600 K": [1.6, 1.6, 1.6, 1.8], "900 K": [1.7, 1.7, 1.7, 1.8]}, "highest_power_factor_over_relaxation_time_1e10_W_per_m_K2_s": {"300 K": 8.0, "600 K": 20, "900 K": 30}, "doping_at_that_power_factor_per_cm3": {"300 K": 1e+20, "600 K": 4e+20, "900 K": 7e+20}, "seebeck_coefficient_at_that_power_factor_microvolt_per_K": {"300 K": -141, "600 K": -148, "900 K": -165}, "gap_of_these_bands_eV": 5.01}, "ground_state": {"method": "r²SCAN+rVV10", "program": "dft", "energy_above_hull_meV_per_atom": 0, "magnetic_order": "none"}, "notes_on_the_results": {"notes": ["The bands are r²SCAN's, corrected by a fit to HSE06's own levels at 40 k-points. Near the edges the fit misses a point that is left out of it by about 6 meV, on average.", "The bands have a gap of 5.01 eV, against a gap of 4.23 eV in r²SCAN with spin–orbit coupling.", "The sums count the calculated bands' states within 1.2 eV of the band edges, with BoltzTraP2's limit on the Fermi function's argument (fd._FD_XMAX) set to 60. For the second set, our script finds the mean squared velocity at each energy in bins of 0.005 meV, on up to eight randomly shifted k-meshes.", "BoltzTraP2 interpolated the bands from 1,278 k-points that symmetry leaves distinct, and misses further points near the edges by about 1 meV. The crystal's lattice planes lie up to 12.8 Å apart, so each k-point near a band edge was put on a line of 16 across the zone, at right angles to those planes. As a check, the sums were repeated with lines of half as many, and with a Fourier series that is smoother from one line to the next, each time with other random shifts. That changes the given tables of Seebeck coefficients and conductivities by 3% or less, with a coefficient's size taken as at least 86 μV/K and at most 500."]}, "run_times": {"this_property": ["r²SCAN single point (20 atoms, 30 k-points): 7 s on 4 vCPUs (AMD EPYC).", "r²SCAN single point (20 atoms, 120 k-points): 7 s on 16 vCPUs (AMD EPYC).", "r²SCAN single point with band energies, 3 runs (20 atoms, 30 k-points): from 7 s (bands at 45 k-points) to 24 s (bands at 55 k-points) on 16 vCPUs, summing to 42 s.", "r²SCAN+SOC single point with band energies, 7 runs (20 atoms, 30 k-points): from 15 s (bands at 10 k-points) to 49 s (bands at 64 k-points) on 16 vCPUs (AMD EPYC), summing to 4.0 min.", "Gaussian-process model of a hybrid's correction to the bands, 3 runs: 2 s each on 4 vCPUs (AMD EPYC), summing to 6 s.", "HSE06+SOC single point with band energies, 4 runs (20 atoms, 16 k-points, light settings): from 75 s (bands at 9 k-points) to 88 s (bands at 6 k-points) on 32 vCPUs (AMD EPYC), summing to 5.4 min.", "r²SCAN+SOC single point with band energies, 13 runs (20 atoms, 30 k-points, bands at 78 k-points): 82 s to 8.8 min each on 16 vCPUs (Intel Xeon), summing to 45 min.", "BoltzTraP2, band interpolation and Boltzmann transport, 3 runs (20 atoms, 16 bands): from 24 s (689 irreducible k-points) to 40 s (1,278 irreducible k-points) on 4 vCPUs (Intel Xeon), summing to 1.7 min.", "Together these used 16 vCPU-hours."]}}